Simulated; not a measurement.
{"formula": "Hf5ZnBi3", "space_group": "P6_3/mcm", "property": "optical response and colour of a metal", "method": {"name": "r²SCAN", "program": "dft", "known_error": "In our tests on 21 metals, its reflectance near 633 nm missed the measured one by 4 percentage points in the median, but by 19 to 28 in copper, TiN and AuAl₂, and in an earlier test by 38 in VN."}, "notes": ["The spectrum is that of independent particles, without local fields or spin–orbit coupling. The free electrons' damping isn't calculated, but taken as 0.1 eV. The transitions between bands are smeared by 0.1 eV, and their lifetimes, which would smooth peaks and dips, are left out.", "A reflectance is a flat surface's at normal incidence, and the colour is that of its mirror reflection in daylight. They and ε are means over polarisations. The film is free-standing and has that mean ε, and the sunlight is AM1.5G. The sphere is far smaller than the wavelength, and a value for a range is a mean over photon energy. The dip is the lowest clear local minimum from 390 to 750 nm, and its place is only rough.", "The lowest plasmon is taken as the first energy at which ε₁ rises through zero with an ε₂ under 2, or under 5 if that zero is sharp. The strongest peak of energy loss can lie far higher. Over 8 eV ε₁ often grazes zero, so the plasmon can be many eV wide, and another zero could have counted. Its energy hasn't been tested against measurement."], "values": {"unscreened_plasma_energy_of_free_electrons_eV": 2.66, "least_unscreened_plasma_energy_over_polarisations_eV": 2.43, "polarisation_of_plasmon_and_onset": "along c", "lowest_plasmon_eV": 17.73, "interband_onset_eV": null, "reflectance_percent": {"450 nm": 43, "550 nm": 52, "633 nm": 57, "650 nm": 57}, "permittivity_at_633_nm": {"ε1": -0.78, "ε2": 23}, "dip_in_reflectance": {"wavelength_nm": 440, "reflectance_percent": 43}, "interband_ε2": {"0.5 eV": 63, "0.75 eV": 51, "1 eV": 41, "1.25 eV": 34, "1.5 eV": 30, "2 eV": 22, "3 eV": 15, "5 eV": 13}, "plasmonic_quality_−ε1/ε2_at_633_nm": 0.03, "colour_CIELAB": {"L*": 78, "a*": 1, "b*": 8, "C*": 8}, "sunlight_absorbed_by_an_opaque_piece_percent": 43, "daylight_through_a_10_nm_film_percent": 24, "width_of_hyperbolic_range_eV": 0.0, "absorption_of_a_small_sphere_in_water_um2_per_um3": {"400 to 700 nm": 14, "700 to 1350 nm": 4.4}, "mean_interband_ε2_from_800_to_2500_nm": 42}, "structure": {"cell": {"a": 8.75, "c": 5.833}, "sites": [["Hf", "4d", "1/3", "2/3", 0], ["Hf", "6g", 0.2636, 0, 0.25], ["Zn", "2b", 0, 0, 0], ["Bi", "6g", 0.6132, 0, 0.25]], "relaxed_in": "r²SCAN", "starting_structure": "a calculated one from the Open Quantum Materials Database"}, "ground_state": {"method": "r²SCAN", "program": "dft", "energy_above_hull_meV_per_atom": 13, "magnetic_order": "none"}, "notes_on_the_results": {"notes": ["The free electrons' plasma energy is 2.66 eV (2.4 across c and 3.1 along c). The plasmon is given for light polarised along c, where the crystal conducts best. That polarisation's ε₁ first rises through zero at 0.58 eV, but with an ε₂ of 81 that is too damped to count as a plasmon. The lowest zero that is sharp, or has little loss, is the plasmon at 17.73 eV.", "For light polarised along c, the ε₂ of the transitions between bands is already over 1 at 0.3 eV, the lowest energy that is looked at, so no onset is given. A clear window, in which it stays under 1 just above the plasmon, is looked for only where the plasmon lies under 5 eV.", "At 633 nm, by axis, ε is 2.6 + 22i across c and −7.6 + 24i along c. Depending on the polarisation, it reflects 53% across c and 63% along c, a contrast of 10 points.", "The absorption of a small sphere of it in water has no strong, clear peak between 0.5 and 5 eV, but rises to 39 μm² per μm³ by 5 eV. The sphere's plasmon needs ε₁ near −3.5 and a small ε₂.", "From 0.83 eV to 2.39 eV, ε₁ is negative for one polarisation and positive for another, and that is the widest of several such stretches. But to count as hyperbolic it has to be larger in size than ε₂ in both, and no such range is 0.05 eV wide. Within that stretch it comes nearest at 1.68 eV, where ε is 4.6 + 24i across c and −6.7 + 32i along c."]}, "run_times": {"this_property": ["r²SCAN single point with independent-particle optics (18 atoms, 200 k-points, 348 bands, k·p interpolation between the k-points): 8.1 min on 4 vCPUs (Intel Xeon)."]}}